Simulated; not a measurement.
{"formula": "V2F7", "space_group": "C2/c", "property": "relaxed structure and formation energy", "method": {"name": "r²SCAN+U (U = 1 eV on V)", "program": "dft", "known_error": "On oxides and halides with a U in our tests, it missed measured formation enthalpies by 0.03 eV per atom and volumes by 1% on average. Its competing phases and elements may have used any of our builds. Put on one zero, their energies agreed within 0.13 meV per atom in nine of ten, but about one magnetic run in fifty ended in another state."}, "notes": ["The hull is built from a list of measured and predicted phases of these elements, in the same method. Most of those were relaxed by a learned potential and then loosely by DFT, which in a few left the potential's cell as it was.", "The energies of the metals with a U, and of O₂, F₂ and Cl₂, each have a shift that is fitted to measured formation enthalpies.", "In our tests on fluorides of Cr and Co, the method favoured the metal's higher valence by about 0.2 eV per metal atom, which bears on the energy above the hull.", "A label such as V1 counts that element's sites, in the structure's order.", "The formation energy is relative to V's fitted energy and F₂'s fitted energy.", "In our tests on five chlorides and bromides, the gap in r²SCAN with a U was up to 1.5 eV too narrow. We have tested no fluoride, whose gap may be several eV too narrow.", "r²SCAN+U can choose the wrong magnetic order, or give one to a crystal that really has none.", "With a U, an order of the d orbitals can distort a crystal far more than it really does."], "caution": "Some of these results are doubtful; see the notes after them.", "structure": {"cell": {"a": 12.975, "b": 6.544, "c": 7.307, "beta": 123.98}, "sites": [["V", "4a", 0, 0, 0], ["V", "4c", 0.25, 0.25, 0], ["F", "4e", 0, 0.0992, 0.25], ["F", "8f", 0.1229, 0.2018, 0.0545], ["F", "8f", 0.1312, 0.1923, 0.6933], ["F", "8f", 0.2098, 0.4932, 0.4532]], "relaxed_in": "r²SCAN+U (U = 1 eV on V)", "before_relaxation": {"source": "a calculated one from the Materials Project", "space_group": "Imma", "cell": {"a": 7.294, "b": 10.789, "c": 6.367}, "sites": [["V", "4a", 0, 0, 0], ["V", "4c", 0.25, 0.25, 0.25], ["F", "4e", 0, 0.25, 0.3499], ["F", "8h", 0, 0.0351, 0.7316], ["F", "16j", 0.185, 0.1239, 0.047]]}}, "values": {"formation_energy_eV_per_atom": -3.071, "energy_above_hull_meV_per_atom": 7, "band_gap_eV": 1.41, "gap_is_direct": false, "least_direct_gap_eV": 1.43, "density_g_per_cm3": 3.03, "volume_Å3_per_atom": 14.29, "magnetic_order": "antiferromagnetic", "kind_of_order_is_decided_in_this_method": true, "net_moment_μB_per_formula_unit": 0.0, "dimensions_of_bonding": 3, "is_polar": false, "nearest_neighbours_Å": {"V–F": 1.74}, "neighbours": {"V1": "6 F (2 at 1.93, 2 at 1.94 and 2 at 1.95 Å) [VF₆ octahedron]", "V2": "6 F (2 at 1.74, 2 at 1.92 and 2 at 1.93 Å) [VF₆ octahedron, uneven bonds]", "F1": "2 V at 1.94 Å (141° apart)", "F2": "2 V at 1.93 Å (141° apart)", "F3": "2 V at 1.92 and 1.95 Å (141° apart)", "F4": "1 V at 1.74 Å"}, "shortest_distances_of_other_pairs_Å": {"V–V": 3.63}, "lowest_mixture_of_other_formulas": [{"formula": "VF4", "space_group": "P2_1/c", "share_of_atoms": 0.556, "formation_energy_eV_per_atom": -2.985}, {"formula": "VF3", "space_group": "R-3c", "share_of_atoms": 0.444, "formation_energy_eV_per_atom": -3.192}], "energy_above_that_mixture_meV_per_atom": 7}, "notes_on_the_results": {"notes": ["DFT reaches this structure both by itself and after a learned potential has taken the relaxation's first steps. No distortion of lower symmetry was looked for, except any that an order of spins or orbitals brings, so the crystal may be unstable against one.", "The crystal's relaxation began in space group Imma with 18 atoms in the primitive cell, and didn't keep that symmetry.", "Through its 6 F, V1 shares corners with 6 V (V–F–V 141°). Through its 6 F, V2 shares corners with 4 V (V–F–V 141°).", "Another structure of this formula, one from the Materials Project in space group Imma, is level with the crystal, and has nearly the same volume.", "Occupations of the d shells' natural orbitals, out of 1 for each spin, with U = 1 eV on V: V2, majority 0.98, 0.33, 0.23, 0.22, 0.21 and minority 0.29, 0.21, 0.18 × 2, 0.09; V1, majority 0.98 × 2, 0.19 × 2, 0.11 and minority 0.18, 0.17, 0.09, 0.07 × 2.", "The electrons with a U may settle in several states, and this is the lowest that a search found in this cell. The orbitals with a U have less symmetry than the starting structure, and the atoms were free to follow.", "The band gap is indirect, from the zone-boundary point k = (0, 0, 0.5) to Γ. The least direct gap lies at the zone-boundary point k = (0.5, 0.5, 0). Here k is in the reciprocal axes of the conventional cell."]}, "run_times": {"relaxation_and_ground_state": ["r²SCAN+U single point (18 atoms, 45 k-points, spin-polarised): 74 s on 4 vCPUs (AMD EPYC 7R43).", "r²SCAN+U search for the lowest filling of the orbitals, 5 runs (18 atoms, spin-polarised, light settings): from 39 s to 7.1 min (both of those: 16 k-points) on 4 vCPUs, summing to 16 min.", "r²SCAN+U single point, 15 runs (18 atoms): from 13 s (48 k-points, light settings) to 69 s (144 k-points, spin-polarised) on 4 vCPUs, summing to 7.5 min.", "r²SCAN+U single point, 16 runs (spin-polarised): from 5 s (18 atoms, 24 k-points, light settings) to 24 s (36 atoms, 24 k-points, light settings) on 16 vCPUs, summing to 4.4 min.", "r²SCAN+U relaxation, 4 runs (18 atoms, spin-polarised): from 11 s (3×3×3 k-mesh, 2 steps) to 2.8 min (45 k-points, 9 steps) on 4 vCPUs, summing to 4.4 min.", "r²SCAN+U relaxation, 3 runs (18 atoms, spin-polarised): from 26 s (48 k-points, 7 steps) to 82 s (144 k-points, 7 steps) on 16 vCPUs, summing to 2.5 min.", "r²SCAN+U relaxation, 2 runs (18 atoms, spin-polarised, 2 steps): 3 s (48 k-points) and 4 s (144 k-points) on one H100 GPU.", "r²SCAN+U single point with band energies (18 atoms, 144 k-points, bands at 160 k-points, spin-polarised): 35 s on 16 vCPUs (Intel Xeon).", "r²SCAN+U single point with band energies (18 atoms, 144 k-points, bands at 67 k-points, spin-polarised): 4 s on one H100 GPU.", "Together these used 3.9 vCPU-hours and 11 s of an H100."]}}